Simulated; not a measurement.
{"formula": "Np2SnF11", "space_group": "Ibam", "property": "relaxed structure and formation energy", "method": {"name": "r²SCAN+U (U = 1 eV on Np)", "program": "dft", "known_error": "On 18 oxides and halides of Np and Pu in our tests, each left out of the fit of its elements' energies, it missed measured formation enthalpies by 0.04 eV per atom on average, but, partly against estimated enthalpies, it put some halides 0.05 to 0.27 too low."}, "notes": ["A learned potential took the relaxation's first steps, and DFT finished it. No distortion of lower symmetry was looked for, except any that an order of spins or orbitals brings, so the crystal may be unstable against one.", "The values with spin–orbit coupling rest on a further run, with no atom moved and the spins started along c. All the others leave it out.", "The hull is built from a list of measured and predicted phases of these elements, in the same method. Most of those were relaxed by a learned potential and then loosely by DFT, which in a few left the potential's cell as it was.", "The energies of the metals with a U, and of O₂, F₂ and Cl₂, each have a shift that is fitted to measured formation enthalpies.", "In our tests on halides, partly against estimated enthalpies, the method favoured trivalent Np too much, by up to 0.25 eV per atom, which bears on the energy above the hull.", "The states at the Fermi level are averaged over about 0.1 eV.", "A label such as F1 counts that element's sites, in the structure's order.", "The formation energy is relative to Np's fitted energy, grey Sn and F₂'s fitted energy.", "Our list of phases has no other structure of this formula, so none was compared.", "The moments on neptunium are the spins alone, without the orbital moment, which opposes the spin and is usually as large or larger. The real moments on neptunium, and their order, may be quite different, or they may vanish.", "Neptunium has no stable isotope, so this crystal is radioactive.", "The formation energy isn't corrected for spin–orbit coupling.", "r²SCAN+U can choose the wrong magnetic order, or give one to a crystal that really has none."], "caution": "Some of these results are doubtful; see the notes after them.", "structure": {"cell": {"a": 8.316, "b": 10.335, "c": 10.495}, "sites": [["Np", "8j", 0.1488, 0.3181, 0], ["Sn", "4a", 0, 0, 0.25], ["F", "4d", 0.5, 0, 0], ["F", "8j", 0.1264, 0.7095, 0], ["F", "16k", 0.0856, 0.1599, 0.1472], ["F", "16k", 0.1961, 0.0651, 0.3573]], "relaxed_in": "r²SCAN+U (U = 1 eV on Np)", "before_relaxation": {"source": "a calculated one from the Alexandria database", "space_group": "Ibam", "cell": {"a": 8.549, "b": 10.475, "c": 11.363}, "sites": [["Np", "8j", 0.1499, 0.3201, 0], ["Sn", "4a", 0, 0, 0.25], ["F", "4d", 0.5, 0, 0], ["F", "8j", 0.1352, 0.7152, 0], ["F", "16k", 0.0898, 0.1892, 0.1359], ["F", "16k", 0.2344, 0.0711, 0.369]]}}, "values": {"formation_energy_eV_per_atom": -3.458, "energy_above_hull_meV_per_atom": 119, "band_gap_eV": 0.0, "states_at_fermi_level_per_eV_per_atom": 0.44, "unenhanced_sommerfeld_coefficient_mJ_per_K2_per_mol_of_atoms": 1.05, "density_g_per_cm3": 5.9, "volume_Å3_per_atom": 16.11, "magnetic_order": "ferromagnetic", "kind_of_order_is_decided_in_this_method": false, "net_moment_μB_per_formula_unit": 7.0, "band_gap_with_spin_orbit_eV": 0.0, "states_at_fermi_level_with_spin_orbit_per_eV_per_atom": 0.45, "dimensions_of_bonding": 3, "is_polar": false, "nearest_neighbours_Å": {"Sn–F": 2.09, "Np–F": 2.18}, "neighbours": {"Np": "7 F at 2.18 to 2.32 Å", "Sn": "8 F (4 at 2.09 and 4 at 2.10 Å) [SnF₈ square antiprism]", "F1": "2 Np at 2.25 Å (180° apart)", "F2": "2 Np at 2.18 and 2.31 Å (156° apart)", "F3": "1 Sn at 2.10 Å and 1 Np at 2.31 Å", "F4": "1 Sn at 2.09 Å and 1 Np at 2.32 Å"}, "lowest_mixture_of_other_formulas": [{"formula": "NpF4", "space_group": "C2/c", "share_of_atoms": 0.714, "formation_energy_eV_per_atom": -3.96, "structure_is_from": "OQMD"}, {"formula": "SnF3", "space_group": "C2/c", "share_of_atoms": 0.286, "formation_energy_eV_per_atom": -2.62, "structure_is_by_analogy": true}], "energy_above_that_mixture_meV_per_atom": 119}, "notes_on_the_results": {"notes": ["Through its 7 F, Np shares corners with 3 Np and 4 Sn. Through its 8 F, Sn shares corners with 8 Np.", "The magnetic order is undecided, since a further order might lie lower by a rougher run, and the search that included it couldn't be completed.", "Occupations of the f shells' natural orbitals, out of 1 for each spin, with U = 1 eV on Np: Np, majority 1.00, 0.99 × 2, 0.53, 0.06, 0.04 × 2 and minority 0.05, 0.04 × 2, 0.02 × 3, 0.01. These 5f orbitals are found without spin–orbit coupling, which would mix them, so the real states are combinations of them.", "The electrons with a U may settle in several states, and this is the lowest that a search found in this cell.", "Any gap is under 0.05 eV. Its Fermi level lies less than 0.1 eV above a gap of about 0.7 eV, with 2 electrons between them for every 28 atoms, and about 0.2 eV below a gap of about 1.3 eV, with 2 holes between them for every 28 atoms.", "The crystal comes out as a metal with its U, which suits insulators: a U favours moments, and an order of charges or orbitals that would open a gap can be missed."]}, "run_times": {"relaxation_and_ground_state": ["The learned potential PET-OMat, first guess at the structure, which DFT may not use (28 atoms): 10 s on 4 vCPUs (AMD EPYC).", "r²SCAN+U single point, 5 runs (28 atoms): from 42 s (16 k-points, spin-polarised, light settings) to 5.5 min (45 k-points, light settings) on 4 vCPUs, summing to 12 min.", "r²SCAN+U single point, 21 runs (spin-polarised): from 28 s (28 atoms, 45 k-points, light settings) to 24 min (56 atoms, 108 k-points) on 16 vCPUs, summing to 74 min.", "r²SCAN+U single point (112 atoms, 12 k-points, spin-polarised, light settings): 65 min on 32 vCPUs (Intel Xeon).", "r²SCAN+U search for the lowest filling of the orbitals, 2 runs (28 atoms, 2×2×2 k-mesh, spin-polarised, light settings): 39 s to 6.6 min each on 4 vCPUs.", "r²SCAN+U relaxation, 5 runs (spin-polarised): from 3.7 min (28 atoms, 96 k-points, 2 steps) to 26 min (28 atoms, 96 k-points, 17 steps) on 16 vCPUs (Intel Xeon), summing to 49 min.", "r²SCAN+U single point, with its SCF unconverged (112 atoms, 12 k-points, spin-polarised, light settings): 15 min on 16 vCPUs (Intel Xeon).", "r²SCAN+U single point, with its SCF unconverged, 2 runs (112 atoms, 48 k-points, spin-polarised): 62 min to 1.7 h each on 32 vCPUs (Intel Xeon).", "r²SCAN+U relaxation, with its SCF unconverged, 2 runs (112 atoms, 24 k-points, spin-polarised): 36 to 56 min each on 32 vCPUs.", "r²SCAN+U relaxation, out of memory (112 atoms, 24 k-points, spin-polarised): 16 s on 32 vCPUs (Intel Xeon).", "r²SCAN+U single point, out of memory (112 atoms, 48 k-points, spin-polarised): 25 s on 32 vCPUs (Intel Xeon).", "r²SCAN+U single point with band energies, 2 runs (28 atoms, 6×6×6 k-mesh, spin-polarised): 9.6 min (bands at 18 k-points) and 13 min (bands at 107 k-points) on 16 vCPUs (Intel Xeon).", "r²SCAN+U single point with density of states (28 atoms, 45 k-points, 360-point k-mesh for the density of states, spin-polarised): 4.5 min on 16 vCPUs (Intel Xeon).", "r²SCAN+U+SOC single point with density of states (28 atoms, 45 k-points, 360-point k-mesh for the density of states): 45 min on 16 vCPUs (Intel Xeon).", "Together these used 230 vCPU-hours."]}}